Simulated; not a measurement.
{"formula": "C10H12CdN4O4", "space_group": "P-1", "property": "refractive index and optical absorption", "method": {"name": "r²SCAN+rVV10 by independent particles, moved to HSE06's gap, without excitons, local fields, phonons or spin–orbit coupling", "program": "dft", "known_error": "In our tests on 54 crystals with direct gaps over 1.2 eV, it missed the refractive index measured below the gap by 3% on average, while Abbe numbers were about a quarter too high, and absorption near the edge was often only half the measured."}, "notes": ["Local fields would lower the index and the absorption most for light polarised perpendicular to its layers. In our tests on four layered semiconductors, that index less the one within the layers was 0.2 to 0.6 too high, so a large birefringence may be half the real one, and a small one many times too small or of the wrong sign.", "The remaining notes are on the crystal's structure and ground state.", "The gap in r²SCAN+rVV10 is typically 20 to 30% too narrow, by our tests."], "values": {"refractive_index_at_long_wavelengths": 1.67, "electronic_permittivity": 2.8, "refractive_index_at_589_nm": 1.7, "refractive_index_at_589_nm_by_polarisation": {"at 47° from b": 1.52, "at 34° from a": 1.76, "at 32° from c": 1.8}, "birefringence_at_long_wavelengths": 0.256, "birefringence_at_589_nm": 0.282, "abbe_number": 33, "onset_of_direct_absorption_at_1_per_μm_eV": 5.0, "onset_above_band_gap_eV": 0.06, "onset_of_direct_absorption_at_10_per_μm_eV": 5.52, "direct_absorption_at_589_nm_per_μm": 0, "efficiency_of_an_ideal_solar_cell_0.5_μm_thick_by_direct_absorption_percent": 0.0}, "structure": {"cell": {"a": 5.011, "b": 6.731, "c": 10.36, "alpha": 74.21, "beta": 84.81, "gamma": 68.72}, "sites": [["Cd", "1a", 0, 0, 0], ["C", "2i", 0.0427, 0.0159, 0.4304], ["C", "2i", 0.0324, 0.0615, 0.669], ["C", "2i", 0.2157, 0.133, 0.3636], ["C", "2i", 0.3647, 0.319, 0.9058], ["C", "2i", 0.456, 0.4723, 0.7907], ["O", "2i", 0.133, 0.2934, 0.8931], ["O", "2i", 0.4786, 0.7725, 0.9891], ["N", "2i", 0.0842, 0.0047, 0.2141], ["N", "2i", 0.2334, 0.1225, 0.2355], ["H", "2i", 0.1632, 0.1607, 0.6626], ["H", "2i", 0.3289, 0.6403, 0.7959], ["H", "2i", 0.3246, 0.2211, 0.3983], ["H", "2i", 0.3483, 0.1813, 0.1542], ["H", "2i", 0.3183, 0.5534, 0.2013], ["H", "2i", 0.5922, 0.5469, 0.3049]], "relaxed_in": "r²SCAN+rVV10", "starting_structure": "a measured one from the Crystallography Open Database"}, "ground_state": {"method": "r²SCAN+rVV10", "program": "dft", "energy_above_hull_meV_per_atom": 179, "magnetic_order": "none"}, "notes_on_the_results": {"notes": ["Every transition is moved up by 0.81 eV, which makes the least direct gap 4.94 eV, as in HSE06. That is also its band gap, to within 0.02 eV.", "The transition across r²SCAN+rVV10's least direct gap, at Γ, is forbidden or nearly so: its Kane energy 2|p|²/m is under 0.01 eV. The first transition at that point whose mean Kane energy is 1 eV or more lies 0.67 eV higher.", "Some polarisation reaches 1 per μm at 4.97 eV, and at 5.61 eV all of them do, a spread of 0.64 eV. The first polarisation lies at 45° from a and the last at 52° from b, 87° apart.", "Up to 12 eV, the mean ε₂, smoothed, has peaks of 3.5 at 5.7 eV, 2.3 at 6.4 eV, 2.5 at 7.6 eV and 1.8 at 10.1 eV.", "The onsets share the error of HSE06's gap. In our tests on crystals other than halides to which it gave 4 to 6 eV, HSE06 missed 14 measured band gaps by 0.4 eV on average, nearly always too narrow, and 28 edges of absorption by as much, either way.", "The remaining notes are on the crystal's structure and ground state.", "Its volume ends 7% smaller and its cell's b ends 7% shorter than in the measured structure from which it began. The calculation leaves out thermal and zero-point expansion."]}, "run_times": {"this_property": ["HSE06 single point with band energies (31 atoms, 24 k-points, bands at 4 k-points): 21 s on 16 vCPUs (AMD EPYC).", "r²SCAN+rVV10 single point with independent-particle optics, 2 runs (31 atoms, 64 k-points): 19 s (1 k-point for the optics, 48 empty bands) and 2.7 min (76 empty bands) on 16 vCPUs (AMD EPYC).", "Together these used 53 vCPU-minutes."]}}